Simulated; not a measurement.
{"step": "Nb(CH3)* → Nb* + CH3*", "face": "NbSi₂(10-12)", "about": "Part of a network of reactions for the thermal atomic layer deposition of NbSi2 on itself. The slab was cut from the crystal at rev-vdW-DF2's lattice (a = 4.810, c = 6.607 Å), and is 7.6 Å thick, with its lowest 52% of atoms held and Si outermost. In rev-vdW-DF2 it had the lowest surface energy, by only 1 to 3%, of 24 endings of 6 low-index faces that aren't polar, each in its smallest cell, at chemical potentials midway between those of the film's equilibria with its two neighbouring solids. In rev-vdW-DF2's tests of this slab with Cl, CO and an adatom, a finer k-mesh than the energies' moved an energy of adsorption by up to 0.006 eV (0.5%), a wider cell (where the site was the same) by 0.01 eV (1.0%), and more held layers by 0.03 eV (2.5%), where the percentages are of those energies' mean size.", "method": "Plane-wave PAW DFT in our DFT code. rev-vdW-DF2 made the structures and vibrations, from starts that learned potentials proposed, and r²SCAN+rVV10, optB88-vdW and RPBE are single points on those structures. optB88-vdW is close kin to rev-vdW-DF2, so their agreement shows little, and RPBE has no dispersion, so it binds large fragments too weakly. A star marks what is adsorbed. Each fragment is alone in its cell on a clean face, where a film that grows is crowded and rough. Energies are electronic, with no zero-point energy unless they say so. The slab is Nb27Si60, with its lowest 45 atoms held, in a cell of 1.53 nm² by 22.5 Å, with a dipole correction. Its k-mesh is 2×2 shifted for structures and 3×3 shifted for energies, which are extrapolated from a Gaussian smearing of 0.2 eV. Each energy had a search for lower electronic states. rev-vdW-DF2's also tested for a magnet, and the other methods have spin only where it found one. Wavenumbers are with the slab held still, so by the reduced mass the stretch of a bond to one of its atoms is too low, by up to about half where that atom is much the lighter. Reactants and products are each at their lowest found, and apart, from runs that aren't among those timed here. Atoms count as bonded within 1.22 times the sum of their covalent radii plus 0.1 Å, and hollows of different stacking aren't told apart.", "search": "The learned potential PET-MAD began 18 scans and 40 guesses with the bonds half made, and refined the lowest, which it also tried at 24 other places. Another learned potential climbed from 32 copies of the lowest tops. DFT tried 3 of the lowest paths, and a lower one may exist. Moves between sites and conformers are taken to be faster than the step. One calculator jumped between all these structures, which is the likely cause of any warning on its trajectory's energy.", "known_errors": ["Against 15 barriers of small molecules on Ru, Rh, Ir and NiAl, derived from measurements (three are those of functionals that match molecular beams, one of them RPBE), the mean absolute error was 0.41 eV (46% of the mean size) in rev-vdW-DF2, 0.50 (55%) in r²SCAN+rVV10, 0.35 (39%) in optB88-vdW and 0.16 (18%) in RPBE. On average rev-vdW-DF2 put the 7 from the gas 0.56 eV (77%) too low, the 5 splittings on the surface 0.29 eV (31%) too low and the 3 recombinations 0.28 eV (22%) too high. In rev-vdW-DF2, 29 differences between them of over 0.2 eV (0.87 on average) were 58% off, and 86% had the right sign. So rev-vdW-DF2 missed our pass mark (0.2 eV and 25%, with differences under 50% off and 85% right in sign). RPBE met it. Trends between faces are barely tested. No measured case had a halogen, a precursor or a large ligand, or was on Mo or a silicide.", "In all 26 whole reactions that were checked against tabulated enthalpies (of metal halides, carbonyls and RuO₄), all four methods put the way from the gaseous precursor to the film too far uphill, by a mean 1.6 to 1.9 eV a molecule (47% to 57% of the mean size). Their spread doesn't show this error, and how it's shared among the steps is unknown.", "A random 162 steps were searched again on PET-MAD alone, about three times as hard and from another seed. In rev-vdW-DF2 its top was over 0.1 eV lower (about 14% of a typical barrier) in 24, and that much higher in 11. Only 10 of the lower ones were converged saddles that lead to the products, and those were at most 0.5 eV lower.", "As a test of the program alone, VASP made r²SCAN+rVV10 single points on the same structures for 1099 steps of smaller fragments without spin. Its barriers differed from our DFT code's by a mean 0.004 eV (0.6% of their mean size), and by at most 0.03."], "outcome": "The top is a saddle that was converged on DFT's forces, with a negative curvature along its mode. DFT relaxations from its two sides gave the structures before and after it. Those could stop at 0.05 eV/Å, so either may be a shelf and no true minimum. The saddle's mode hardly changes the reacting Nb–C distance, so it's mainly another motion, such as a turn, a slide or an approach to the slab.", "top_above_the_reactants_eV": {"rev-vdW-DF2": 0.56, "r²SCAN+rVV10": 0.63, "optB88-vdW": 0.51, "RPBE": 0.65, "range": "0.14 eV, 24% of their mean size (0.12 eV without RPBE)"}, "reaction_energy_eV": {"rev-vdW-DF2": -0.11, "r²SCAN+rVV10": -0.36, "optB88-vdW": -0.07, "RPBE": 0.15, "range": "0.51 eV, 296% of their mean size (0.29 eV without RPBE)", "signs": "differ, but only by RPBE's"}, "rates": {"about": "By transition-state theory, at kT/h over the highest in free energy of the top and the two sides, with no tunnelling, diffusion or count of equivalent paths. Where two fragments meet, a constant is per site, and is to be multiplied by both coverages. The adsorbate's atoms vibrate harmonically on a rigid slab, with imaginary modes and those under 50 cm⁻¹ raised to that, which understates the entropy of what is loosely bound.", "°C": [200, 300, 400], "forward": {"rev-vdW-DF2_zero_point_change_to_the_top_eV": 0.06, "rev-vdW-DF2_prefactor_over_the_top_at_300_°C_per_s": "5.8e+11", "log10_rate_constant_per_s": {"rev-vdW-DF2": [5.2, 6.3, 7.1], "r²SCAN+rVV10": [4.5, 5.7, 6.6], "optB88-vdW": [5.7, 6.8, 7.5], "RPBE": [4.2, 5.5, 6.4], "range": [1.5, 1.3, 1.1], "range_without_RPBE": [1.2, 1.1, 0.9]}}, "backward": {"rev-vdW-DF2_zero_point_change_to_the_top_eV": -0.01, "rev-vdW-DF2_prefactor_over_the_top_at_300_°C_per_s": "1.7e+13", "log10_rate_constant_per_s": {"rev-vdW-DF2": [6.2, 7.4, 8.3], "r²SCAN+rVV10": [2.8, 4.6, 5.9], "optB88-vdW": [7.1, 8.2, 9.0], "RPBE": [7.9, 8.9, 9.6], "range": [5.1, 4.3, 3.7], "range_without_RPBE": [4.3, 3.6, 3.1]}}}, "in_rev-vdW-DF2": {"apart": {"Nb(CH3)*": "Nb to 2 Nb and 5 Si", "Nb*": "Nb to 3 Nb and 6 Si", "CH3*": "C to 1 Nb and 1 Si; H to 1 Nb"}, "along_the_path": {"before": {"eV_against_the_top_on_the_structures_mesh": -0.41, "parting_Nb1–C2_Å": 2.78, "bonded": "Nb to 2 Nb and 5 Si; C to 1 Si"}, "top": {"eV_against_the_top_on_the_structures_mesh": 0.0, "parting_Nb1–C2_Å": 3.86, "bonded": "Nb to 2 Nb and 5 Si; C to 1 Si"}, "after": {"eV_against_the_top_on_the_structures_mesh": -0.47, "parting_Nb1–C2_Å": 3.93, "bonded": "Nb to 3 Nb and 6 Si; C to 1 Si"}}, "at_the_top": {"bonds_to_the_slab_Å": {"Nb1–Si(s)": [2.38, 2.63, 2.65, 2.7, 2.8], "Nb1–Nb(s)": [2.87, 3.42], "C2–Si(s)": [1.92]}, "own_bonds_Å": {"C2–H3": 1.1, "C2–H4": 1.1, "C2–H5": 1.1}, "bader_charge_e": 0.05, "bader_charges_e": {"Nb1": 0.67, "C2": -0.68, "H3": 0.02, "H4": 0.0, "H5": 0.03}, "work_function_eV": {"clean": 4.98, "with_it": 4.61}, "d_band_centre_of_the_bonded_atoms_when_clean_eV": 0.64, "largest_move_of_a_slab_atom_Å": 0.64, "wavenumbers_cm-1": "76 95 113 132 162 209 505 700 743 1206 1386 1395 2920 2997 3018", "structure_Å": "Nb1 0.00 0.00 0.55; C2 -1.56 -3.11 2.21; H3 -0.91 -3.97 2.42; H4 -1.36 -2.32 2.95; H5 -2.61 -3.43 2.33; Si(s) -0.17 0.65 -1.73; Nb(s) 0.66 3.11 -0.71; Nb(s) -2.54 -0.36 -0.74; Si(s) 2.12 -1.13 -0.55; Si(s) 2.32 1.25 -0.02; Si(s) -1.32 -2.47 0.42; Si(s) -1.66 2.00 0.15"}}, "doubts": ["Some of these results are doubtful; see the notes after them."], "notes_on_the_results": {"doubts": ["Nb* moves an atom of the slab by 0.81 Å, so it doesn't simply lie on the face as that was cut.", "On a rigid slab the saddle has no imaginary mode, so its lowest one is left out of the rates."]}, "run_times": ["a search for a fragment's poses with the learned potential PET-MAD (92 atoms): 225 s on 16 vCPUs (AMD EPYC).", "a search for a step's saddles with the learned potential PET-MAD (92 atoms): 1,181 s on 16 vCPUs (AMD EPYC).", "rev-vdW-DF2 search for a saddle and its ends in our DFT code, with the learned potential PET-MAD choosing the steps, 2 runs (92 atoms): 382 to 2,282 s each on 16 vCPUs (AMD EPYC, Intel Xeon).", "rev-vdW-DF2 relaxation of a slab in our DFT code (87 atoms): 33 s on 16 vCPUs (AMD EPYC).", "rev-vdW-DF2 single point on a slab in our DFT code, with a search for lower electronic states, 3 runs (87 to 92 atoms): 16 to 1,069 s each on 16 vCPUs (AMD EPYC, Intel Xeon).", "r²SCAN+rVV10 single point on a slab in our DFT code, with a search for lower electronic states, 2 runs (87 to 92 atoms): 126 to 198 s each on 16 vCPUs (AMD EPYC, Intel Xeon).", "optB88-vdW single point on a slab in our DFT code, with a search for lower electronic states, 2 runs (87 to 92 atoms): 36 to 65 s each on 16 vCPUs (AMD EPYC, Intel Xeon).", "RPBE single point on a slab in our DFT code, with a search for lower electronic states, 2 runs (87 to 92 atoms): 31 to 63 s each on 16 vCPUs (AMD EPYC, Intel Xeon).", "searches for saddles and their ends with a learned potential, and not DFT (92 atoms): 51 s on one shared H100.", "rev-vdW-DF2 force constants of an adsorbate by finite differences in our DFT code (92 atoms): 1,163 s on 16 vCPUs (Intel Xeon)."]}